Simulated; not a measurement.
{"material": "amorphous Ta₂O₅ on SiGe₃", "family": "amorphous insulators on silicon, germanium and other cubic channels", "design": {"channel": "SiGe3", "host": "Ta", "guest": null, "share": 0.2, "nitrogen": 0}, "what": "one periodic stack of amorphous Ta₂O₅ and SiGe₃(001), with two interfaces", "formula": "Ta34Ge64O101Si24", "method": "A stack is periodic, with two abrupt interfaces on SiGe₃(001), and has no native oxide, interlayer, hydrogen or fixed charge. The insulator has just enough extra anions to take the electrons of the faces' cut bonds. The channel is an unstrained, ordered cell of eight atoms, and not a random alloy. The insulator was melted and quenched between the faces by the learned potential PET-MAD, with every mass set to 25 u, under restraints that keep the channel whole, its back bonds free of anions, the anions apart and the film unpolarised. Then r²SCAN relaxed it for up to about eight steps at one k-point, with the channel's inner planes held, and lined up the two sides by the potentials at their atoms. The insulator's edges are medians over 6 cells of the glass alone, which PET-MAD quenched and r²SCAN relaxed. They are from PBE0 with 1/ε∞ of exact exchange, in one snapshot of PET-MAD's zero-point and 300 K vibrations. The channel's edges are HSE06's at r²SCAN's lattice, with the valence edge raised as spin–orbit coupling raises r²SCAN's. The code is our DFT code, but for the channel's lattice and spin–orbit shift and the glass's ε∞, which are VASP's.", "check_against_measurements": {"summary": "This method failed its check, against internal photoemission from one group on 12 channels and photoemission from seven groups on silicon. Between channels, a change in the insulator's conduction edge over the channel's valence edge was 0.68 eV off (root mean square), where 0.5 was allowed and predicting no change gives 0.70. A change of insulator was 0.69 eV off for electrons, against 0.64, and 0.87 for holes, against 0.92. Without silica, both were about twice as far off as predicting no change. Against internal photoemission, the conduction edges of insulators other than silica lay 0.5 eV too low on silicon, on average, and 0.5 eV too high on germanium. Barriers for holes were 0.7 eV too high on average, and Al₂O₃'s and HfO₂'s on silicon 0.9 to 2.3 eV too high. Nine of the alloy channels weren't compared, SiGe among them. The channel's gap, which the barrier for electrons subtracts, is unchecked, as are the density, the permittivity and the bonds.", "properties": {}}, "caveats": ["The potential feels no long-range field, and it sets where the ions near the interface end up, and so the interface's dipole. Melting eight pairs again in r²SCAN moved their mean barriers by up to 0.7 eV, and the standard errors leave that out.", "A stack has a gap if r²SCAN gives it over 0.3 eV at its one k-point. The others are averaged in, and the mean is unsound if they are the majority.", "By our own rule, a cell is partly crystallised if its cations' strongest Bragg peak is over half a perfect crystal's. Glassy ones have 0.15 to 0.4 of it, and some lie between.", "The hybrid's gaps of these glasses can miss those of real films by about 2 eV either way. Silica's is 9.9 eV against a measured 8.9 (Afanas'ev and Stesmans, 2000)."], "this_stack": {"electron_barrier_ev": 1.468, "hole_barrier_ev": 3.394, "r2scan_gap_at_one_k_point_ev": 1.24}, "mean_of_all_stacks": {"electron_barrier_ev": 1.338, "hole_barrier_ev": 3.524, "percent_with_a_gap": 100.0}, "partly_crystallised": false, "strongest_bragg_peak_of_the_cations": 0.279, "mean_atom_of_the_channel_faces": {"bonds_to_insulator_anions": 2.062, "bonds_to_insulator_cations": 0.0, "bonds_along_the_face": 0.0, "share_with_under_four_bonds": 0.0}, "largest_force_left_ev_angstrom": 0.604, "quench_ps": 13.8, "structure_from_learned_potential": {"lattice_angstrom": [[11.229, 0.0, 0.0], [0.0, 11.229, 0.0], [0.0, 0.0, 32.982]], "sites_fractional": [["Ge", 0.0335, 0.0301, 0.4225], ["Ge", 0.2428, 0.2423, 0.4148], ["Ge", 0.9736, 0.4936, 0.4179], ["Ge", 0.2429, 0.7841, 0.4254], ["Ge", 0.4601, 0.9878, 0.4238], ["Ge", 0.7537, 0.2589, 0.424], ["Ge", 0.5244, 0.5422, 0.4295], ["Ge", 0.7513, 0.7431, 0.4209], ["Ge", 0.3692, 0.1194, 0.3746], ["Ge", 0.3669, 0.6348, 0.3874], ["Ge", 0.8724, 0.1211, 0.383], ["Ge", 0.8675, 0.6282, 0.3744], ["Si", 0.1265, 0.3869, 0.3807], ["Si", 0.125, 0.8881, 0.3773], ["Si", 0.6145, 0.3819, 0.3855], ["Si", 0.6235, 0.8859, 0.3865], ["Si", 0.2474, 0.9977, 0.3357], ["Si", 0.2536, 0.506, 0.3418], ["Si", 0.7469, 0.9985, 0.3419], ["Si", 0.7411, 0.4928, 0.3398], ["Ge", 0.0002, 0.2534, 0.3413], ["Ge", 0.0035, 0.7547, 0.3391], ["Ge", 0.5024, 0.254, 0.3409], ["Ge", 0.5013, 0.7549, 0.3434], ["Ge", 0.1264, 0.1236, 0.2979], ["Ge", 0.3736, 0.3764, 0.2979], ["Ge", 0.1264, 0.6236, 0.2979], ["Ge", 0.3736, 0.8764, 0.2979], ["Ge", 0.6264, 0.1236, 0.2979], ["Ge", 0.8736, 0.3764, 0.2979], ["Ge", 0.6264, 0.6236, 0.2979], ["Ge", 0.8736, 0.8764, 0.2979], ["Ge", 0.0014, 0.9986, 0.2544], ["Ge", 0.2486, 0.2514, 0.2544], ["Ge", 0.0014, 0.4986, 0.2544], ["Ge", 0.2486, 0.7514, 0.2544], ["Ge", 0.5014, 0.9986, 0.2544], ["Ge", 0.7486, 0.2514, 0.2544], ["Ge", 0.5014, 0.4986, 0.2544], ["Ge", 0.7486, 0.7514, 0.2544], ["Ge", 0.3736, 0.1236, 0.2118], ["Ge", 0.3736, 0.6236, 0.2118], ["Ge", 0.8736, 0.1236, 0.2118], ["Ge", 0.8736, 0.6236, 0.2118], ["Si", 0.1264, 0.3764, 0.2118], ["Si", 0.1264, 0.8764, 0.2118], ["Si", 0.6264, 0.3764, 0.2118], ["Si", 0.6264, 0.8764, 0.2118], ["Si", 0.2486, 0.9986, 0.1702], ["Si", 0.2486, 0.4986, 0.1702], ["Si", 0.7486, 0.9986, 0.1702], ["Si", 0.7486, 0.4986, 0.1702], ["Ge", 0.0014, 0.2514, 0.1702], ["Ge", 0.0014, 0.7514, 0.1702], ["Ge", 0.5014, 0.2514, 0.1702], ["Ge", 0.5014, 0.7514, 0.1702], ["Ge", 0.1264, 0.1236, 0.1277], ["Ge", 0.3736, 0.3764, 0.1277], ["Ge", 0.1264, 0.6236, 0.1277], ["Ge", 0.3736, 0.8764, 0.1277], ["Ge", 0.6264, 0.1236, 0.1277], ["Ge", 0.8736, 0.3764, 0.1277], ["Ge", 0.6264, 0.6236, 0.1277], ["Ge", 0.8736, 0.8764, 0.1277], ["Ge", 0.0066, 0.9944, 0.0833], ["Ge", 0.2508, 0.2535, 0.0828], ["Ge", 0.9984, 0.5008, 0.0843], ["Ge", 0.2564, 0.7515, 0.0831], ["Ge", 0.5037, 0.9998, 0.0833], ["Ge", 0.7576, 0.2427, 0.0868], ["Ge", 0.502, 0.499, 0.083], ["Ge", 0.7474, 0.7566, 0.0825], ["Ge", 0.3626, 0.1088, 0.0413], ["Ge", 0.3845, 0.6298, 0.0374], ["Ge", 0.8843, 0.1262, 0.0414], ["Ge", 0.8659, 0.6202, 0.0422], ["Si", 0.1302, 0.3892, 0.0413], ["Si", 0.1455, 0.8864, 0.041], ["Si", 0.6308, 0.362, 0.0478], ["Si", 0.643, 0.8977, 0.0387], ["Si", 0.2171, 0.0392, 0.9854], ["Si", 0.2283, 0.5314, 0.9985], ["Si", 0.7426, 0.0492, 0.9944], ["Si", 0.7607, 0.4642, 0.0059], ["Ge", 0.0273, 0.2423, 0.9998], ["Ge", 0.0233, 0.7342, 0.0085], ["Ge", 0.5136, 0.2272, 0.0046], ["Ge", 0.5245, 0.768, 0.9972], ["Ta", 0.0649, 0.8583, 0.9223], ["Ta", 0.6484, 0.6458, 0.6103], ["O", 0.1713, 0.1747, 0.9922], ["O", 0.1451, 0.6346, 0.5841], ["O", 0.3428, 0.2584, 0.6977], ["O", 0.2304, 0.8297, 0.9147], ["Ta", 0.7915, 0.5514, 0.7932], ["Ta", 0.4708, 0.3477, 0.7207], ["O", 0.4061, 0.496, 0.7098], ["Ta", 0.8924, 0.1133, 0.9047], ["Ta", 0.6455, 0.5894, 0.9271], ["O", 0.7854, 0.3291, 0.6474], ["Ta", 0.2836, 0.6128, 0.6979], ["Ta", 0.2565, 0.5057, 0.5958], ["O", 0.3085, 0.7761, 0.6892], ["O", 0.8011, 0.5972, 0.5899], ["O", 0.7133, 0.5763, 0.6628], ["O", 0.4916, 0.0904, 0.4634], ["O", 0.2438, 0.5909, 0.8535], ["O", 0.6803, 0.4617, 0.8303], ["O", 0.9155, 0.4403, 0.5476], ["O", 0.1142, 0.3476, 0.7246], ["Ta", 0.2743, 0.6961, 0.8084], ["Ta", 0.9922, 0.8054, 0.4934], ["Ta", 0.8276, 0.8985, 0.5852], ["O", 0.6927, 0.9849, 0.5652], ["O", 0.3569, 0.8827, 0.4448], ["O", 0.499, 0.9417, 0.6105], ["Ta", 0.9011, 0.391, 0.9221], ["O", 0.0066, 0.9635, 0.4686], ["O", 0.2849, 0.0159, 0.8724], ["O", 0.1302, 0.7467, 0.4607], ["O", 0.2664, 0.6293, 0.7573], ["O", 0.701, 0.6881, 0.7969], ["O", 0.4736, 0.3419, 0.87], ["O", 0.1227, 0.863, 0.536], ["O", 0.1274, 0.628, 0.9857], ["O", 0.3275, 0.0323, 0.954], ["Ta", 0.8666, 0.3894, 0.4951], ["O", 0.8087, 0.2771, 0.8978], ["Ta", 0.7588, 0.4473, 0.6919], ["O", 0.5317, 0.1806, 0.6311], ["O", 0.2203, 0.3841, 0.6363], ["O", 0.6552, 0.4803, 0.9727], ["O", 0.0028, 0.2854, 0.497], ["Ta", 0.0635, 0.5959, 0.8537], ["Ta", 0.6091, 0.0498, 0.8501], ["O", 0.965, 0.7709, 0.5997], ["O", 0.5203, 0.1706, 0.7347], ["O", 0.8208, 0.0444, 0.9524], ["O", 0.4761, 0.3706, 0.7783], ["Ta", 0.0119, 0.4332, 0.7606], ["O", 0.7038, 0.4629, 0.5122], ["O", 0.4529, 0.097, 0.5438], ["O", 0.0124, 0.1979, 0.868], ["Ta", 0.5722, 0.7504, 0.8348], ["O", 0.0379, 0.4364, 0.8903], ["O", 0.7685, 0.0603, 0.8715], ["O", 0.3221, 0.5892, 0.6405], ["O", 0.2862, 0.0526, 0.7553], ["O", 0.1398, 0.14, 0.4359], ["O", 0.9817, 0.2389, 0.9459], ["O", 0.4591, 0.2923, 0.9567], ["O", 0.5213, 0.7161, 0.6439], ["O", 0.7061, 0.4759, 0.7454], ["O", 0.2533, 0.3211, 0.8919], ["O", 0.4506, 0.6672, 0.8084], ["O", 0.8737, 0.4058, 0.9808], ["O", 0.2979, 0.8094, 0.6027], ["Ta", 0.4075, 0.8358, 0.6437], ["O", 0.6305, 0.9072, 0.8217], ["O", 0.1325, 0.556, 0.6907], ["O", 0.6481, 0.2027, 0.8242], ["Ta", 0.3847, 0.1017, 0.7148], ["O", 0.2824, 0.4722, 0.9572], ["O", 0.9645, 0.7926, 0.9624], ["O", 0.9033, 0.5645, 0.8368], ["O", 0.6789, 0.2155, 0.5752], ["Ta", 0.4088, 0.2025, 0.4977], ["O", 0.4082, 0.9788, 0.6791], ["Ta", 0.1342, 0.2973, 0.8527], ["O", 0.8855, 0.3613, 0.7818], ["Ta", 0.0788, 0.3918, 0.6675], ["Ta", 0.3793, 0.9181, 0.913], ["O", 0.8597, 0.7717, 0.4581], ["Ta", 0.1299, 0.8176, 0.5882], ["Ta", 0.3869, 0.3919, 0.9209], ["O", 0.6539, 0.6801, 0.8774], ["O", 0.1059, 0.4232, 0.8125], ["O", 0.1154, 0.9585, 0.6195], ["O", 0.0336, 0.2277, 0.6558], ["O", 0.4912, 0.528, 0.9162], ["O", 0.2118, 0.1874, 0.8191], ["O", 0.5774, 0.6448, 0.5582], ["O", 0.1572, 0.4043, 0.5574], ["O", 0.0339, 0.7103, 0.8917], ["O", 0.4795, 0.5333, 0.4809], ["Ta", 0.6428, 0.3064, 0.6195], ["O", 0.5969, 0.4529, 0.5969], ["O", 0.8651, 0.3763, 0.4267], ["Ta", 0.1136, 0.2541, 0.5411], ["O", 0.9235, 0.4335, 0.7009], ["O", 0.9304, 0.5828, 0.7595], ["O", 0.6303, 0.1349, 0.9841], ["O", 0.246, 0.191, 0.5121], ["O", 0.1807, 0.1688, 0.5885], ["O", 0.758, 0.2575, 0.4774], ["O", 0.0981, 0.697, 0.81], ["Ta", 0.9592, 0.578, 0.5773], ["O", 0.4585, 0.0755, 0.8173], ["O", 0.8869, 0.8859, 0.5331], ["O", 0.6472, 0.6381, 0.4392], ["O", 0.7192, 0.7967, 0.6125], ["O", 0.9726, 0.1825, 0.5672], ["O", 0.9572, 0.5177, 0.4705], ["O", 0.2813, 0.8661, 0.8068], ["O", 0.0051, 0.4829, 0.6247], ["O", 0.9847, 0.9729, 0.8909], ["O", 0.4487, 0.8299, 0.9556], ["O", 0.9796, 0.6674, 0.5278], ["O", 0.8905, 0.0181, 0.6174], ["O", 0.6442, 0.7128, 0.9639], ["O", 0.3508, 0.2916, 0.4503], ["Ta", 0.5492, 0.4916, 0.5311], ["O", 0.3846, 0.4988, 0.5621], ["Ta", 0.3009, 0.0356, 0.8172], ["O", 0.4959, 0.3238, 0.5206], ["Ta", 0.0402, 0.1144, 0.6142], ["Ta", 0.5683, 0.3453, 0.825], ["O", 0.802, 0.5252, 0.9144], ["O", 0.1055, 0.9799, 0.961], ["Ta", 0.5629, 0.075, 0.5839], ["O", 0.5222, 0.0292, 0.8964], ["O", 0.5974, 0.3594, 0.6837], ["O", 0.4538, 0.8197, 0.8697]]}, "structure_after_r2scan": {"lattice_angstrom": [[11.229, 0.0, 0.0], [0.0, 11.229, 0.0], [0.0, 0.0, 32.982]], "sites_fractional": [["Ge", 0.0375, 0.0241, 0.4231], ["Ge", 0.2447, 0.2356, 0.4159], ["Ge", 0.9795, 0.488, 0.4183], ["Ge", 0.249, 0.7797, 0.4246], ["Ge", 0.4649, 0.9806, 0.4229], ["Ge", 0.7571, 0.2556, 0.4225], ["Ge", 0.5288, 0.5371, 0.4296], ["Ge", 0.753, 0.7361, 0.4221], ["Ge", 0.3723, 0.116, 0.3751], ["Ge", 0.3704, 0.6293, 0.3881], ["Ge", 0.8752, 0.116, 0.384], ["Ge", 0.8726, 0.6251, 0.3759], ["Si", 0.1308, 0.3819, 0.3816], ["Si", 0.1295, 0.8851, 0.3779], ["Si", 0.6183, 0.3794, 0.3859], ["Si", 0.6281, 0.8804, 0.387], ["Si", 0.2481, 0.9979, 0.3357], ["Si", 0.2538, 0.5041, 0.3415], ["Si", 0.7478, 0.9973, 0.3417], ["Si", 0.7439, 0.4932, 0.3399], ["Ge", 0.0005, 0.2517, 0.3416], ["Ge", 0.0043, 0.7548, 0.339], ["Ge", 0.5029, 0.254, 0.3405], ["Ge", 0.5018, 0.753, 0.3434], ["Ge", 0.1264, 0.1236, 0.2979], ["Ge", 0.3736, 0.3764, 0.2979], ["Ge", 0.1264, 0.6236, 0.2979], ["Ge", 0.3736, 0.8764, 0.2979], ["Ge", 0.6264, 0.1236, 0.2979], ["Ge", 0.8736, 0.3764, 0.2979], ["Ge", 0.6264, 0.6236, 0.2979], ["Ge", 0.8736, 0.8764, 0.2979], ["Ge", 0.0014, 0.9986, 0.2544], ["Ge", 0.2486, 0.2514, 0.2544], ["Ge", 0.0014, 0.4986, 0.2544], ["Ge", 0.2486, 0.7514, 0.2544], ["Ge", 0.5014, 0.9986, 0.2544], ["Ge", 0.7486, 0.2514, 0.2544], ["Ge", 0.5014, 0.4986, 0.2544], ["Ge", 0.7486, 0.7514, 0.2544], ["Ge", 0.3736, 0.1236, 0.2118], ["Ge", 0.3736, 0.6236, 0.2118], ["Ge", 0.8736, 0.1236, 0.2118], ["Ge", 0.8736, 0.6236, 0.2118], ["Si", 0.1264, 0.3764, 0.2118], ["Si", 0.1264, 0.8764, 0.2118], ["Si", 0.6264, 0.3764, 0.2118], ["Si", 0.6264, 0.8764, 0.2118], ["Si", 0.2486, 0.9986, 0.1702], ["Si", 0.2486, 0.4986, 0.1702], ["Si", 0.7486, 0.9986, 0.1702], ["Si", 0.7486, 0.4986, 0.1702], ["Ge", 0.0014, 0.2514, 0.1702], ["Ge", 0.0014, 0.7514, 0.1702], ["Ge", 0.5014, 0.2514, 0.1702], ["Ge", 0.5014, 0.7514, 0.1702], ["Ge", 0.1264, 0.1236, 0.1277], ["Ge", 0.3736, 0.3764, 0.1277], ["Ge", 0.1264, 0.6236, 0.1277], ["Ge", 0.3736, 0.8764, 0.1277], ["Ge", 0.6264, 0.1236, 0.1277], ["Ge", 0.8736, 0.3764, 0.1277], ["Ge", 0.6264, 0.6236, 0.1277], ["Ge", 0.8736, 0.8764, 0.1277], ["Ge", 0.005, 0.9937, 0.0838], ["Ge", 0.2532, 0.2479, 0.0831], ["Ge", 0.9996, 0.4984, 0.0862], ["Ge", 0.2558, 0.7526, 0.0812], ["Ge", 0.5021, 0.9996, 0.0839], ["Ge", 0.7507, 0.2475, 0.0881], ["Ge", 0.5006, 0.4985, 0.0837], ["Ge", 0.7471, 0.754, 0.084], ["Ge", 0.3521, 0.0942, 0.0405], ["Ge", 0.3805, 0.6207, 0.0364], ["Ge", 0.8703, 0.1225, 0.0456], ["Ge", 0.866, 0.6159, 0.0451], ["Si", 0.1246, 0.3809, 0.0437], ["Si", 0.1357, 0.8843, 0.0376], ["Si", 0.6232, 0.3607, 0.0468], ["Si", 0.6332, 0.8841, 0.0396], ["Si", 0.1624, 0.0218, 0.9812], ["Si", 0.2192, 0.5201, 0.0012], ["Si", 0.7294, 0.0374, 0.001], ["Si", 0.7548, 0.4722, 0.0088], ["Ge", 0.0063, 0.2394, 0.0046], ["Ge", 0.0169, 0.7255, 0.0094], ["Ge", 0.5049, 0.2157, 0.0085], ["Ge", 0.5085, 0.7629, 0.9963], ["Ta", 0.0352, 0.8339, 0.9176], ["Ta", 0.6544, 0.6282, 0.61], ["O", 0.1386, 0.1532, 0.9997], ["O", 0.1531, 0.6154, 0.5846], ["O", 0.36, 0.2488, 0.7], ["O", 0.2004, 0.8205, 0.9154], ["Ta", 0.7252, 0.5197, 0.7926], ["Ta", 0.4824, 0.3489, 0.7242], ["O", 0.4024, 0.4938, 0.719], ["Ta", 0.8884, 0.0825, 0.9136], ["Ta", 0.6145, 0.5766, 0.9263], ["O", 0.7791, 0.3115, 0.6536], ["Ta", 0.2839, 0.5981, 0.6964], ["Ta", 0.2601, 0.4823, 0.5954], ["O", 0.3087, 0.7604, 0.6859], ["O", 0.8088, 0.5811, 0.5914], ["O", 0.7168, 0.5612, 0.6659], ["O", 0.4988, 0.0821, 0.463], ["O", 0.1946, 0.5916, 0.8483], ["O", 0.6336, 0.4128, 0.826], ["O", 0.9215, 0.4255, 0.5475], ["O", 0.0982, 0.3257, 0.7268], ["Ta", 0.2247, 0.7053, 0.804], ["Ta", 0.9989, 0.7947, 0.4928], ["Ta", 0.8358, 0.8805, 0.5859], ["O", 0.7016, 0.9687, 0.5659], ["O", 0.3608, 0.8787, 0.4452], ["O", 0.507, 0.9268, 0.61], ["Ta", 0.8719, 0.3662, 0.9225], ["O", 0.0113, 0.9532, 0.4691], ["O", 0.2808, 0.0018, 0.8705], ["O", 0.1364, 0.7386, 0.4603], ["O", 0.2359, 0.6444, 0.7533], ["O", 0.6399, 0.6575, 0.794], ["O", 0.4502, 0.3143, 0.8747], ["O", 0.1319, 0.8478, 0.5363], ["O", 0.1237, 0.621, 0.9882], ["O", 0.2758, 0.0292, 0.9511], ["Ta", 0.8736, 0.3763, 0.4939], ["O", 0.7921, 0.2345, 0.9038], ["Ta", 0.7524, 0.4343, 0.6962], ["O", 0.5336, 0.1632, 0.6316], ["O", 0.2239, 0.3603, 0.6363], ["O", 0.65, 0.5244, 0.9804], ["O", 0.0071, 0.2708, 0.4974], ["Ta", 0.0213, 0.5794, 0.8461], ["Ta", 0.5998, 0.0282, 0.8597], ["O", 0.974, 0.755, 0.601], ["O", 0.5522, 0.1679, 0.732], ["O", 0.8133, 0.0195, 0.9609], ["O", 0.4407, 0.3266, 0.7813], ["Ta", 0.9773, 0.4021, 0.7562], ["O", 0.7109, 0.4508, 0.5127], ["O", 0.4612, 0.0828, 0.5436], ["O", 0.999, 0.1772, 0.874], ["Ta", 0.5294, 0.736, 0.8378], ["O", 0.9984, 0.4211, 0.887], ["O", 0.7453, 0.0215, 0.8855], ["O", 0.3285, 0.5611, 0.6416], ["O", 0.3327, 0.0481, 0.758], ["O", 0.1398, 0.1364, 0.4377], ["O", 0.9631, 0.2278, 0.9506], ["O", 0.4407, 0.273, 0.9598], ["O", 0.5268, 0.6978, 0.6443], ["O", 0.6446, 0.4232, 0.7456], ["O", 0.2231, 0.3155, 0.8912], ["O", 0.3975, 0.675, 0.8111], ["O", 0.8546, 0.4056, 0.9801], ["O", 0.3071, 0.7913, 0.6026], ["Ta", 0.4177, 0.8215, 0.6433], ["O", 0.5916, 0.8916, 0.8261], ["O", 0.1364, 0.5304, 0.6903], ["O", 0.6529, 0.1721, 0.8342], ["Ta", 0.4185, 0.0948, 0.713], ["O", 0.2613, 0.4507, 0.9601], ["O", 0.9537, 0.7695, 0.9616], ["O", 0.8588, 0.5369, 0.8271], ["O", 0.6855, 0.2006, 0.5776], ["Ta", 0.4157, 0.1896, 0.4976], ["O", 0.4306, 0.9577, 0.6816], ["Ta", 0.1025, 0.2875, 0.8539], ["O", 0.8721, 0.3003, 0.773], ["Ta", 0.0808, 0.3701, 0.6668], ["Ta", 0.3541, 0.9124, 0.9173], ["O", 0.8627, 0.7589, 0.4601], ["Ta", 0.139, 0.7989, 0.5879], ["Ta", 0.3635, 0.3675, 0.9238], ["O", 0.6249, 0.6471, 0.8731], ["O", 0.0654, 0.4094, 0.812], ["O", 0.1256, 0.9397, 0.6199], ["O", 0.0382, 0.2046, 0.6562], ["O", 0.4648, 0.5048, 0.921], ["O", 0.1846, 0.1762, 0.8186], ["O", 0.5831, 0.6312, 0.5585], ["O", 0.1641, 0.3823, 0.5567], ["O", 0.9917, 0.6927, 0.8855], ["O", 0.4848, 0.5188, 0.4812], ["Ta", 0.6429, 0.2933, 0.6216], ["O", 0.6072, 0.4392, 0.5962], ["O", 0.8669, 0.374, 0.4278], ["Ta", 0.1207, 0.2313, 0.5402], ["O", 0.9235, 0.4113, 0.6962], ["O", 0.8401, 0.5296, 0.7479], ["O", 0.6241, 0.1276, 0.9871], ["O", 0.2531, 0.167, 0.5125], ["O", 0.1878, 0.1547, 0.5894], ["O", 0.7633, 0.2477, 0.4761], ["O", 0.0469, 0.6821, 0.8021], ["Ta", 0.9661, 0.5618, 0.5765], ["O", 0.4454, 0.105, 0.8268], ["O", 0.8982, 0.873, 0.5344], ["O", 0.6467, 0.6361, 0.4422], ["O", 0.7249, 0.7793, 0.6131], ["O", 0.9814, 0.1548, 0.5658], ["O", 0.9679, 0.5057, 0.4715], ["O", 0.2363, 0.8748, 0.8056], ["O", 0.0136, 0.4624, 0.6236], ["O", 0.9522, 0.9447, 0.8852], ["O", 0.4056, 0.8446, 0.9668], ["O", 0.9869, 0.655, 0.5285], ["O", 0.898, 0.9972, 0.6191], ["O", 0.5965, 0.7249, 0.9512], ["O", 0.3508, 0.2826, 0.453], ["Ta", 0.5565, 0.4765, 0.5308], ["O", 0.3919, 0.4791, 0.5637], ["Ta", 0.2875, 0.0428, 0.8167], ["O", 0.5047, 0.3093, 0.5215], ["Ta", 0.0487, 0.0933, 0.614], ["Ta", 0.528, 0.2824, 0.8271], ["O", 0.7555, 0.4829, 0.9117], ["O", 0.049, 0.9852, 0.9517], ["Ta", 0.5716, 0.0609, 0.5834], ["O", 0.4976, 0.014, 0.9037], ["O", 0.5822, 0.3649, 0.6775], ["O", 0.4317, 0.7952, 0.8799]]}, "definitions": "The barrier for holes is the channel's valence edge less the insulator's, and that for electrons is the insulator's conduction edge less the channel's. By our own rule, the glass's valence edge passes over one filled level for every 20 anions, which in oxides usually puts it 0.2 to 0.7 eV under the highest, and with nitrogen can put it further. Its conduction edge passes over up to as many empty levels that are spread over fewer than ten atoms.", "run_times": ["r²SCAN and HSE06 on the channel's crystal in our DFT code (8 atoms): 227 s on 16 vCPUs (AMD EPYC).", "melt, quench and vibrations of the glass with PET-MAD, 6 runs (98 atoms): 900 to 1,981 s each on 4 vCPUs (AMD EPYC, Intel Xeon).", "r²SCAN relaxation of the glass in our DFT code, 6 runs (98 atoms): 135 to 507 s each on 16 vCPUs (AMD EPYC, Intel Xeon).", "levels of the glass in our DFT code, once with HSE06 and twice with dielectric-dependent PBE0, 6 runs (98 atoms): 205 to 414 s each on 16 vCPUs (AMD EPYC).", "melt and quench of the insulator on the channel with PET-MAD, 10 runs (223 atoms): 582 to 1,497 s each on 16 vCPUs (AMD EPYC, Intel Xeon).", "r²SCAN relaxation of the stack in our DFT code, 10 runs (223 atoms): 195 to 1,107 s each on 16 vCPUs (AMD EPYC, Intel Xeon)."]}